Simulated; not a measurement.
{"material": "amorphous Ge₃₂Sb₂₀Se₂₈S₂₀", "family": "selector and phase-change alloys", "design": {"base": "Ge", "second": "Sb", "second_percent": 20, "third": "Se", "third_percent": 28, "fourth": "S", "fourth_percent": 20}, "nominal_atomic_percent": {"Ge": 32.0, "S": 20.0, "Sb": 20.0, "Se": 28.0}, "method": "One cell of this glass, which learned potentials quenched from the melt and DFT then relaxed. One cell's values scatter about the glass's. The melts were cooled under a load, which was chosen to bring six trial glasses near their measured densities. So fast a quench leaves more disorder than a real glass has, and the composition may really crystallise or unmix. VASP then calculated the cells in r²SCAN+rVV10 at one k-point, without spin. A cell counts as relaxed if no force is over 0.15 eV/Å. A learned potential proposes how the ions follow a strain or a field, and directions in which it slides are pinned. That can leave one cell's modulus a fifth too high. The moduli are Voigt's averages, an upper bound. Neighbours are counted within 0.4 Å of the sum of their covalent radii but not across four-membered rings, and their means are over the atoms. The mean bond length averages each kind of bond's median. The formation energy is from the elements' crystals and molecules, whose runs had their own cutoff and k-meshes, with no correction. The electrons' responses are plain r²SCAN's. The spectrum is of independent electrons on a finer mesh, with the empty bands raised by HSE06's shift. Tauc's line is fitted where α is 100,000 to 400,000 per cm. The index is at 1550 nm, from that spectrum alone. The index leaves out the defects' absorption, below the Tauc gap or under 0.25 eV in r²SCAN. A nearly gapless cell's index can be a fifth from the others'.", "check_against_measurements": {"summary": "Against measurements on chalcogenide films and glasses, this method's mean error, and its root-mean-square error in a change, were: density 3% low and 4% (32 cases, and 1 with no value); Young's modulus 14% low and 20% (32 cases); index 7% high and 11% (18 cases); dielectric constant κ 4% high and 24% (8 cases, and 2 with no value); Tauc gap 22% low and 29% (27 cases). Over amorphous materials of all sorts, they were 1% high and 2% for 50 bond lengths, and 1% high and 13% for 53 coordination numbers. Between like materials the Tauc gap did no better than predicting no change. There were too few cases to judge dielectric constant κ. No formation energy or thermal conductivity was compared.", "properties": {"density": {"bar": "met", "least_change_taken_as_resolved": "10%"}, "Young's modulus": {"bar": "missed, with an error in a change of 20%, against a bar of 13% and 44% for predicting no change", "least_change_taken_as_resolved": "22%"}, "refractive index": {"bar": "missed, with an error in a change of 11%, against a bar of 3.5% and 22% for predicting no change", "least_change_taken_as_resolved": "13%"}, "mean bond length": {"bar": "missed, with an error in a change of 2.7% among films, against a bar of 2% and 22% for predicting no change", "least_change_taken_as_resolved": "4%"}, "mean coordination number": {"bar": "missed, with an error in a change of 13% (15% among films), against a bar of 10% and 69% for predicting no change", "least_change_taken_as_resolved": "17%"}}, "failed": {"Tauc gap, between like materials": "an error in a change of 29%, against a bar of 9% and 24% for predicting no change"}}, "atoms_in_the_cell": {"Ge": 32, "S": 20, "Sb": 20, "Se": 28}, "density_g_per_cm3": 4.557, "youngs_modulus_gpa": 26.516, "mean_coordination": 2.84, "mean_bond_length_angstrom": 2.516, "formation_energy_ev_per_atom": -0.12, "bulk_modulus_gpa": 20.522, "shear_modulus_gpa": 10.32, "failures": [], "structure_from_the_learned_potential": {"cubic_cell_side_angstrom": 14.055, "positions_angstrom": {"Ge": [[7.986, 7.259, 4.719], [11.467, 0.383, 4.978], [6.013, 11.034, 8.955], [13.573, 9.042, 3.824], [3.374, 2.848, 6.405], [3.642, 12.425, 12.627], [12.307, 6.066, 10.709], [9.609, 3.93, 9.775], [10.12, 9.965, 6.068], [0.608, 6.293, 11.482], [5.587, 7.607, 9.093], [7.951, 10.986, 3.704], [11.049, 12.99, 8.238], [3.411, 5.076, 8.781], [13.047, 1.739, 0.742], [10.424, 3.017, 2.496], [4.511, 6.842, 5.293], [13.506, 4.863, 2.947], [2.721, 8.748, 5.499], [8.772, 2.072, 12.976], [0.179, 11.205, 6.552], [1.966, 1.974, 3.296], [11.092, 8.979, 13.5], [2.816, 9.122, 10.797], [7.171, 5.383, 12.124], [6.109, 10.865, 0.81], [7.881, 9.722, 13.102], [8.56, 2.581, 3.968], [8.643, 13.502, 11.161], [8.671, 8.613, 2.706], [10.511, 6.977, 2.156], [11.41, 12.034, 12.223]], "S": [[11.137, 10.17, 4.049], [0.043, 11.652, 4.209], [9.474, 11.467, 10.929], [5.304, 6.115, 7.434], [4.268, 2.864, 8.401], [4.828, 3.418, 4.791], [10.167, 2.667, 8.06], [10.885, 1.159, 1.231], [1.748, 0.858, 10.248], [2.384, 8.954, 3.206], [6.12, 8.458, 5.185], [9.03, 6.004, 9.181], [4.206, 13.296, 8.367], [12.227, 7.822, 0.931], [8.959, 13.074, 3.163], [5.545, 11.777, 11.252], [6.993, 2.202, 2.338], [9.519, 7.677, 12.524], [9.598, 7.831, 6.308], [10.279, 0.905, 11.548]], "Sb": [[8.78, 0.313, 5.412], [5.317, 0.124, 10.46], [1.889, 12.873, 8.96], [9.527, 4.863, 0.734], [10.697, 4.663, 6.359], [6.785, 4.801, 1.861], [12.017, 6.593, 4.281], [2.093, 4.277, 0.228], [13.212, 4.369, 0.325], [12.196, 2.959, 4.483], [10.413, 7.877, 10.171], [7.918, 4.583, 5.629], [2.09, 4.67, 3.159], [5.287, 1.143, 3.882], [4.234, 8.116, 12.847], [0.162, 3.556, 8.575], [11.517, 12.539, 3.035], [1.637, 7.088, 13.838], [2.465, 11.416, 3.422], [13.382, 1.058, 10.905]], "Se": [[8.103, 11.188, 6.123], [5.703, 11.633, 3.083], [3.708, 10.518, 0.209], [13.005, 5.801, 8.409], [12.846, 14.03, 6.854], [3.221, 11.121, 5.893], [9.749, 10.647, 0.454], [1.86, 11.303, 11.273], [12.785, 12.699, 10.068], [3.662, 1.043, 1.901], [4.945, 6.078, 10.855], [0.359, 8.624, 6.208], [1.437, 4.083, 10.845], [7.528, 14.016, 9.128], [11.329, 4.031, 11.445], [12.531, 9.764, 11.872], [1.675, 4.546, 6.538], [14.026, 0.202, 13.272], [1.175, 7.806, 9.718], [6.847, 8.292, 1.124], [11.707, 10.532, 7.716], [7.385, 8.952, 9.611], [0.026, 0.735, 2.682], [7.303, 0.037, 13.025], [3.974, 9.412, 8.683], [5.616, 4.245, 13.697], [7.578, 3.211, 10.881], [2.355, 0.899, 5.49]]}}, "structure_relaxed_by_dft": {"cubic_cell_side_angstrom": 14.05, "positions_angstrom": {"Ge": [[8.09, 7.267, 4.695], [11.512, 0.522, 5.151], [5.981, 11.013, 8.862], [13.369, 8.93, 3.73], [3.331, 2.801, 6.354], [3.726, 12.383, 12.665], [12.241, 6.08, 10.59], [9.466, 3.881, 9.885], [10.107, 9.926, 6.111], [0.539, 6.341, 11.336], [5.576, 7.54, 9.106], [7.931, 11.103, 3.723], [11.042, 12.895, 8.292], [3.355, 5.105, 8.662], [13.038, 1.844, 0.621], [10.55, 2.994, 2.583], [4.627, 6.888, 5.233], [13.742, 4.693, 2.814], [2.709, 8.729, 5.345], [8.67, 1.966, 13.146], [0.273, 11.158, 6.525], [2.092, 2.036, 3.116], [11.06, 8.895, 13.531], [2.775, 9.137, 10.746], [7.0, 5.409, 12.245], [6.116, 10.761, 0.944], [7.783, 9.551, 13.218], [8.611, 2.673, 4.005], [8.58, 13.472, 11.176], [8.871, 8.65, 2.707], [10.523, 6.807, 2.205], [11.344, 11.971, 12.262]], "S": [[11.1, 10.128, 4.071], [0.08, 11.88, 4.313], [9.446, 11.462, 10.886], [5.391, 6.077, 7.426], [4.127, 2.845, 8.402], [4.854, 3.332, 4.82], [9.936, 2.635, 8.074], [10.984, 1.12, 1.308], [1.621, 0.889, 9.981], [2.393, 8.985, 3.07], [6.205, 8.512, 5.19], [8.833, 5.964, 9.28], [4.155, 13.254, 8.319], [12.234, 7.735, 0.927], [9.022, 13.271, 3.295], [5.529, 11.746, 11.175], [7.021, 2.189, 2.351], [9.498, 7.548, 12.567], [9.595, 7.799, 6.431], [10.178, 0.906, 11.601]], "Sb": [[8.826, 0.427, 5.52], [5.256, 0.093, 10.414], [1.818, 12.78, 8.926], [9.769, 4.703, 0.755], [10.484, 4.585, 6.544], [6.598, 4.731, 1.889], [12.211, 6.443, 4.224], [2.034, 4.311, 0.063], [12.987, 4.474, 0.183], [12.288, 3.087, 4.64], [10.25, 7.84, 10.16], [7.782, 4.652, 5.606], [2.457, 4.718, 2.861], [5.309, 1.055, 3.871], [4.204, 8.094, 12.787], [0.08, 3.678, 8.354], [11.592, 12.631, 3.223], [1.575, 7.116, 13.704], [2.426, 11.448, 3.335], [13.296, 1.034, 10.771]], "Se": [[8.178, 11.291, 6.219], [5.568, 11.706, 3.101], [3.718, 10.454, 0.195], [12.953, 5.959, 8.259], [12.847, 0.047, 7.044], [3.216, 11.11, 5.809], [9.706, 10.591, 0.465], [1.869, 11.318, 11.321], [12.795, 12.602, 10.127], [3.741, 0.898, 1.817], [4.818, 6.031, 10.848], [0.341, 8.602, 6.092], [1.395, 4.153, 10.637], [7.484, 14.04, 9.124], [11.375, 4.012, 11.371], [12.449, 9.701, 11.854], [1.724, 4.63, 6.419], [14.029, 0.299, 13.148], [1.081, 7.914, 9.611], [6.828, 8.193, 1.225], [11.761, 10.495, 7.704], [7.305, 8.939, 9.706], [0.086, 0.887, 2.547], [7.199, 13.94, 13.043], [3.963, 9.333, 8.622], [5.336, 4.269, 13.769], [7.456, 3.211, 11.105], [2.307, 0.908, 5.346]]}}, "run_times": ["melt and quench on a learned NEP in LAMMPS, and an anneal on PET-MAD-S 1.6, 6 runs (100 atoms): 1,047 to 1,311 s each on 4 vCPUs (AMD EPYC).", "r²SCAN+rVV10 relaxation in VASP, 6 runs (100 atoms): 642 to 1,486 s each on 16 vCPUs (AMD EPYC, Intel Xeon).", "r²SCAN response to a field in VASP, 4 runs (100 atoms): 1,321 to 2,699 s each on 16 vCPUs (AMD EPYC, Intel Xeon).", "r²SCAN+rVV10 force constants in VASP, 4 runs (100 atoms): 485 to 1,225 s each on 16 vCPUs (AMD EPYC, Intel Xeon).", "r²SCAN+rVV10 elastic constants in VASP, 6 runs (100 atoms): 871 to 1,074 s each on 16 vCPUs (AMD EPYC).", "HSE06 levels in VASP, 4 runs (100 atoms): 182 to 209 s each on 16 vCPUs (AMD EPYC, Intel Xeon).", "r²SCAN optical spectrum in VASP, 4 runs (100 atoms): 527 to 717 s each on 16 vCPUs (AMD EPYC, Intel Xeon)."]}